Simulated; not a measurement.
{"formula": "Ag3AsSe4", "space_group": "Pmn2_1", "property": "doping limits", "method": {"name": "r²SCAN+rVV10 supercells of the charged native defects, at one k-point, corrected for their size, and set against HSE06's band edges", "program": "VASP 6.6.1, with our DFT code for the band edges and the permittivity, and pydefect 0.10.1 for the correction", "known_error": "Where two crystals' limits differed by 0.75 eV or more, the one with the lower value had reached the higher measured carrier density in 26 of 26 p-type pairs, mostly against three oxides, and 36 of 47 n-type ones, and in wide gaps the limits can be too hopeful by 0.7 eV or more."}, "notes": ["A limit is the Fermi level at which the first of these native defects costs nothing, and says nothing of whether a dopant dissolves or is shallow.", "The remaining notes are on the crystal's structure and ground state.", "r²SCAN+rVV10 puts Cu's and Ag's filled d levels too high, so such a compound's gap is typically 0.6 to 1.1 eV too narrow, and can close."], "values": {"host_band_gap_eV": 0.92, "p_type_limit_above_valence_band_eV": null, "n_type_limit_below_conduction_band_eV": null, "growth_for_these_limits": "the only one that competing phases leave"}, "structure": {"cell": {"a": 7.97, "b": 7.409, "c": 6.664}, "sites": [["Ag", "2a", 0, 0.1627, 0], ["Ag", "4b", 0.2001, 0.2792, 0.3701], ["As", "2a", 0, 0.7996, 0.3993], ["Se", "2a", 0, 0.0755, 0.5756], ["Se", "2a", 0, 0.8132, 0.0466], ["Se", "4b", 0.2354, 0.6292, 0.4978]], "relaxed_in": "r²SCAN+rVV10", "starting_structure": "a guess, made by putting other elements into another crystal's structure, and relaxing or resizing it with learned potentials"}, "ground_state": {"method": "r²SCAN+rVV10", "program": "our DFT code", "energy_above_hull_meV_per_atom": 39, "magnetic_order": "none"}, "notes_on_the_results": {"notes": ["The limits are from vacancies of Ag, As and Se; the vacancy of a whole AsSe₄ ion; interstitial Ag, As and Se; the antisites Se on Ag, Se on As, Ag on Se, As on Ag and As on Se. Net charges are in brackets, with any spin. With its electrons paired, each is taken at its usual charges, or, if it has none, at growing charges of both signs, up to one that is too great for it, and beyond 4 only as far as its ions' full charges lead. Unpaired electrons are tried where one of those states has a level for them. A listed state needn't be the defect's stable one anywhere in the gap, and at a high charge may include carriers that the host traps beside it. No molecular ion was calculated as an interstitial. The supercell has 48 atoms, and its images lie 10.0 Å apart. There, at one mean-value k-point, away from Γ, VASP relaxed 64 defect structures with PBEsol, and then, with r²SCAN+rVV10, each defect's best at each charge that it held. A relaxation stops, often at its first step in the second functional, once it is predicted to gain under 4 meV more in the first or 8 meV in the second, and that gain is counted. One that runs out of steps may have up to 50 meV left. The size correction (after Kumagai and Oba) uses a static permittivity of 11.7 to 12.9 by axis, from our DFT code's perturbation theory with r²SCAN. That functional gives this crystal a direct gap of only 0.43 eV, so the permittivity is a rough one, from a coarse k-mesh that avoids the points of high symmetry.", "Aligned by the mean electrostatic potential, HSE06's valence-band top lies 0.37 eV below r²SCAN+rVV10's, and its conduction-band bottom 0.25 eV above r²SCAN+rVV10's, whose gap is 0.31 eV with the supercell's settings. The chemical potentials are bounded by the crystal's competing phases, calculated in our DFT code with r²SCAN+rVV10 at 0 K. Any lower form of its own formula is ignored. These energies put the crystal 39 meV per atom above its competing phases of other formulas, so it is taken as level with them, which narrows the chemical potentials' range or fixes them.", "p-type limit: not settled, since the whole cell rearranged around the Se vacancy (2+) and one form of As on Ag (2+), which might pin first. The structures that did settle put it at 0.18 eV or more, counted from the valence-band top into the gap. With the Fermi level at that value, interstitial Ag (+) costs nothing. This is with chemical potentials, counted from the elements at 0 K, of −0.17 eV for Ag, −0.30 eV for As and −0.05 eV for Se, in equilibrium with solid AgSe₂ (structure by analogy), solid Ag₃AsSe₃ and solid AgAsSe₂ (structure by analogy). The limit depends on how stable solid AgSe₂ and solid AgAsSe₂ really are, for which only a predicted structure was used.", "In that growth, with the Fermi level at the valence-band top, the formation energies, in the order in which the donors would pin it, are −0.18 eV for interstitial Ag (+), 0.61 eV for As on Ag (2+), 1.27 eV for interstitial As (3+), 0.42 eV for Ag on Se (+), 0.54 eV for Se on Ag (+), 0.95 eV for interstitial As (+) and 1.06 eV for Se on As (+). Where a defect costs more at a greater charge, by these energies it never takes that charge with the Fermi level in the gap. For the AsSe₄ vacancy (3+), interstitial As (5+) and As on Ag (4+) there is only a rough estimate from PBEsol, by which each would pin the Fermi level later. Interstitial Ag (+) has 4 Se at 2.62 to 3.12 Å and 3 Ag at 2.84 to 3.11 Å.", "n-type limit: not settled, since the whole cell rearranged around one form of the Se vacancy (2−), the As vacancy (5−), interstitial Se (2−) and one form of Ag on Se (3−), which might pin first. The structures that did settle put it at 0.05 eV or more, counted from the conduction-band bottom into the gap. With the Fermi level at that value, the Ag vacancy (−) costs nothing. This is in the same growth. The limit depends on how stable solid AgSe₂ and solid AgAsSe₂ really are, for which only a predicted structure was used.", "In that growth, with the Fermi level at the conduction-band bottom, the formation energies, in the order in which the acceptors would pin it, are −0.05 eV for the Ag vacancy (−), 0.87 eV for the Se vacancy (2−), 1.83 eV for Ag on Se (3−), 0.80 eV for As on Se (−), 1.73 eV for Ag on Se (2−, spin 1/2) and 1.29 eV for Ag on Se (−). Where a defect costs more at a greater charge, by these energies it never takes that charge with the Fermi level in the gap. For a lower form of Ag on Se (−) there is only a rough estimate from PBEsol, by which it would pin the Fermi level later. Around the Ag vacancy (−), its 4 nearest Se (at first 2.59 to 2.75 Å away) move by 0.1 to 0.7 Å inwards, and its nearest Ag (at first 3.06 Å away) moves about 0.05 Å outwards.", "Interstitial As (2+), Se on Ag (3+), Se on Ag (2+), Ag on Se (3+) and Ag on Se (2+) are left out, since each doesn't hold that charge here, and takes electrons from the valence band or from distant atoms. Whether a defect holds a charge was tested only in PBEsol or r²SCAN, so a state that is left out might be held with the Fermi level between r²SCAN's band edge and HSE06's. A hole or an electron in a wide orbital that is made of a band's own states is taken to move with that band's edge from r²SCAN to HSE06. The formation energies above include that change, which is 0.25 eV for Ag on Se (2−, spin 1/2).", "The remaining notes are on the crystal's structure and ground state.", "An estimate puts this formula's other structure higher. It rests on a stored DFT result in our DFT code's r²SCAN, shifted by a fit to the scale of our DFT code's r²SCAN+rVV10. Only the shift depends on a structure that a learned potential relaxed."]}, "run_times": {"this_property": ["Our DFT code, r²SCAN single point, 2 runs (16 atoms): 28 s (36 k-points) and 65 s (120 k-points) on 4 vCPUs (AMD EPYC).", "Our DFT code, r²SCAN single point with band energies (16 atoms, 72 k-points, bands at 94 k-points): 37 s on 16 vCPUs (AMD EPYC).", "Our DFT code, r²SCAN single point with band energies (16 atoms, 72 k-points, bands at 11 k-points): 51 s on 4 vCPUs (AMD EPYC).", "Our DFT code, HSE06 single point with band energies (16 atoms, 54 k-points, bands at 2 k-points): 5.8 min on 16 vCPUs (AMD EPYC).", "Our DFT code, HSE06 single point (16 atoms, 54 k-points): 5.5 min on 16 vCPUs (AMD EPYC).", "Our DFT code, r²SCAN single point with band energies (16 atoms, 54 k-points, bands at 4 k-points): 28 s on 4 vCPUs (AMD EPYC).", "Our DFT code, r²SCAN DFPT permittivity and Born charges with their ground state (16 atoms, 36 k-points): 11 min on 16 vCPUs (AMD EPYC).", "Our DFT code, r²SCAN DFPT Γ-point phonons with their ground state (16 atoms, 36 k-points): 92 min on 16 vCPUs (AMD EPYC).", "pydefect, finite-size charge corrections, 77 runs: 2 to 3 s each on 4 vCPUs (AMD EPYC), summing to 2.9 min.", "Its runs, timed or not, include those on the perfect crystal, and any on an element, but not those behind its hull of competing phases."]}}